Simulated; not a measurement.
{"material": "Ba(110) on Ta₂C(0001) (anti-CdI₂ structure)", "family": "metal films on conducting carbides and nitrides", "design": {"metal": "Ba(110)", "substrate": "Ta2C(0001)"}, "interface": "Ba(110) on Ta₂C(0001) (anti-CdI₂ structure)", "metal_structure": "bcc", "model": "A clean film on a clean face, at 0 K. It is strained to a common cell with at least six of its atoms to a layer, and never to a smaller one or a multiple of that, even where the two lattices match, so it usually meets the face at many different sites. The work of adhesion is the work to part them, or twice the metal's surface energy if that is less. The contact angle follows from it by the Young–Dupré equation.", "method": "r²SCAN+rVV10 with PAW at 450 eV, in the DFT code. The learned potential PET-MAD searched for the face's reconstruction and the film's placing, and DFT relaxed the lowest that it found, with the ceramic's lower half held and the film's outer layers rigid. There is no dipole correction. Each material's crystal and surface energy, and an insulator's band edges, were calculated once beforehand, and aren't among this design's timed runs.", "check_against_measurements": {"summary": "The work of adhesion was compared with published wetting, mostly read at second hand (Samsonov 1980, Xiao 1996, Nicholas 1998, Frage 2002, and others). Nearly all is of liquid drops, whose works were divided by 0.78, the median ratio of the liquids' measured tensions to the calculated surface energies. Only six pairs on these crystals were scored, too few for a verdict. Changes between Ag, Cu, Co and Ni on TiN were 0.89 J/m² off, against 1.68 for predicting none. The one change of substrate was 2.7 J/m² off, against a single doubtful angle for Co on ZrN, so the least change is supported only for a change of metal. On TiN and TiC, Ag, Cu, Co and Sn came out 0.5 to 1.2 J/m² too high. Pairs that reacted in the laboratory or were disputed were left out, though some are allowed here, such as Co on TiC. The angle was not scored, and the height is unchecked. Those six are all on the rock salt structure. Two that were found later, Cu on Mo₂C and Ag on Ti₂SnC, were missed by 0.1 and 0.2 J/m². The second was calculated to wet fully, so its value is just twice silver's surface energy. The other structures are unchecked, as are films of Sb, Bi and compounds.", "properties": {"work of adhesion": {"bar": "missed, with an error in a change of 1.30 J/m² where at most 0.45 was allowed, on 4 independent changes where 8 were needed", "least_change_taken_as_resolved": "1.5 J/m²"}}}, "work_of_adhesion_J_per_m2": 0.8, "work_to_part_J_per_m2": 1.95, "work_to_part_before_sides_relax_J_per_m2": 1.99, "work_to_part_by_PET_MAD_J_per_m2": 1.67, "given_back_as_sides_relax_J_per_m2": {"film": 0.02, "ceramic": 0.01}, "contact_angle_degrees": 0, "metal_surface_energy_J_per_m2": 0.4, "ceramic_surface_energy_mean_of_both_faces_J_per_m2": 3.41, "first_layer_above_highest_ceramic_atom_angstrom": 3.08, "first_layer_to_nearest_ceramic_atom": {"Ba–Ta": {"least_angstrom": 3.19, "mean_angstrom": 3.34, "film_atoms": 6, "film_atoms_near_the_least": 6, "near_means_within_angstrom": 0.35}, "Ba–C": {"least_angstrom": 4.4, "mean_angstrom": 4.51, "film_atoms": 6, "film_atoms_near_the_least": 6, "near_means_within_angstrom": 0.35}}, "in_the_top_angstrom_of_a_cell_of_the_bare_face": "1 Ta", "area_angstrom2": 108.4, "film_principal_strains": [0.0439, -0.0246], "angle_as_laid_between_film_shortest_in_plane_bond_and_face_shortest_repeat_degrees": 12.2, "k_mesh": [3, 2, 1], "crystals": ["Ta₂C is indexed in P-3m1, with a = 3.103 Å, c = 4.933 Å, as DFT relaxed it. It started from the Crystallography Open Database's entry 8101059, which PET-MAD relaxed first."], "structure_relaxed_by_PET_MAD": {"cell_angstrom": [[-7.757, 2.687, 0.0], [-1.551, -13.436, 0.0], [0.0, 0.0, 32.124]], "elements": ["Ta", "Ta", "Ta", "Ta", "Ta", "Ta", "Ta", "Ta", "Ta", "Ta", "Ta", "Ta", "Ta", "C", "C", "C", "C", "C", "C", "C", "C", "C", "C", "C", "C", "C", "Ta", "Ta", "Ta", "Ta", "Ta", "Ta", "Ta", "Ta", "Ta", "Ta", "Ta", "Ta", "Ta", "Ta", "Ta", "Ta", "Ta", "Ta", "Ta", "Ta", "Ta", "Ta", "Ta", "Ta", "Ta", "Ta", "C", "C", "C", "C", "C", "C", "C", "C", "C", "C", "C", "C", "C", "Ta", "Ta", "Ta", "Ta", "Ta", "Ta", "Ta", "Ta", "Ta", "Ta", "Ta", "Ta", "Ta", "Ba", "Ba", "Ba", "Ba", "Ba", "Ba", "Ba", "Ba", "Ba", "Ba", "Ba", "Ba", "Ba", "Ba", "Ba", "Ba", "Ba", "Ba", "Ba", "Ba", "Ba", "Ba", "Ba", "Ba"], "positions_angstrom": [[-4.653, -9.854, 5.5], [-7.756, -9.854, 5.5], [-3.101, -7.166, 5.5], [-6.204, -7.166, 5.5], [-1.55, -9.854, 5.5], [-4.653, -4.479, 5.5], [-7.756, -4.479, 5.5], [-3.101, -1.792, 5.5], [-6.204, -1.792, 5.5], [-1.55, -4.479, 5.5], [-3.101, -12.541, 5.5], [-4.653, 0.895, 5.5], [-7.756, 0.895, 5.5], [-3.102, -10.749, 6.71], [-6.205, -10.749, 6.71], [-1.551, -8.062, 6.71], [-4.654, -8.062, 6.71], [-7.756, -8.062, 6.71], [-3.102, -5.375, 6.71], [-6.205, -5.375, 6.71], [-1.551, -2.688, 6.71], [-4.654, -2.688, 6.71], [-7.756, -2.688, 6.71], [-7.756, 2.687, 6.71], [-3.102, -0.0, 6.71], [-6.205, -0.0, 6.71], [-6.206, -8.957, 7.956], [-1.551, -11.644, 7.956], [-4.654, -6.27, 7.956], [-7.757, -6.27, 7.956], [-3.103, -8.957, 7.956], [-6.206, -3.583, 7.956], [-1.551, -6.27, 7.956], [-4.654, -0.896, 7.956], [-7.757, -0.896, 7.956], [-3.103, -3.583, 7.956], [-4.654, -11.644, 7.956], [-6.206, 1.791, 7.956], [-1.551, -0.896, 7.956], [-4.655, -9.85, 10.398], [-7.753, -9.856, 10.396], [-3.106, -7.173, 10.396], [-6.202, -7.172, 10.407], [-1.549, -9.849, 10.394], [-4.647, -4.479, 10.404], [-7.749, -4.488, 10.392], [-3.102, -1.793, 10.413], [-6.2, -1.795, 10.403], [-1.546, -4.472, 10.393], [-3.109, -12.545, 10.389], [-4.664, 0.895, 10.403], [-7.761, 0.897, 10.412], [-3.101, -10.736, 11.625], [-6.212, -10.748, 11.638], [-1.549, -8.079, 11.63], [-4.648, -8.066, 11.644], [-7.747, -8.059, 11.635], [-3.096, -5.369, 11.631], [-6.204, -5.385, 11.642], [-1.544, -2.684, 11.653], [-4.645, -2.691, 11.646], [-7.744, -2.692, 11.627], [-0.004, -0.01, 11.635], [-3.107, -0.002, 11.642], [-6.209, 0.002, 11.646], [-6.199, -8.968, 12.889], [-1.553, -11.65, 12.803], [-4.634, -6.262, 12.87], [-7.756, -6.284, 12.906], [-3.104, -8.958, 12.917], [-6.2, -3.603, 12.869], [-1.546, -6.286, 12.801], [-4.66, -0.893, 12.883], [-7.744, -0.921, 12.88], [-3.078, -3.585, 12.897], [-4.647, -11.636, 12.827], [-6.22, 1.794, 12.908], [-1.566, -0.885, 12.91], [-5.452, -7.237, 15.93], [-9.138, -3.724, 15.763], [-5.562, -11.902, 15.865], [-9.276, -8.742, 15.749], [-6.372, -16.246, 15.957], [-9.732, -12.93, 15.966], [-7.136, -5.67, 19.547], [-2.979, -4.794, 19.539], [-7.624, -10.178, 19.526], [-3.492, -9.273, 19.475], [-8.145, -14.652, 19.628], [-4.015, -13.76, 19.55], [-5.302, -7.479, 23.082], [-8.922, -3.896, 23.082], [-5.819, -11.958, 23.082], [-9.439, -8.375, 23.082], [-6.336, -16.436, 23.082], [-9.956, -12.854, 23.082], [-7.112, -5.688, 26.624], [-2.975, -4.792, 26.624], [-7.629, -10.166, 26.624], [-3.492, -9.271, 26.624], [-8.146, -14.645, 26.624], [-4.009, -13.749, 26.624]]}, "structure_relaxed_by_DFT": {"cell_angstrom": [[-7.757, 2.687, 0.0], [-1.551, -13.436, 0.0], [0.0, 0.0, 32.124]], "elements": ["Ta", "Ta", "Ta", "Ta", "Ta", "Ta", "Ta", "Ta", "Ta", "Ta", "Ta", "Ta", "Ta", "C", "C", "C", "C", "C", "C", "C", "C", "C", "C", "C", "C", "C", "Ta", "Ta", "Ta", "Ta", "Ta", "Ta", "Ta", "Ta", "Ta", "Ta", "Ta", "Ta", "Ta", "Ta", "Ta", "Ta", "Ta", "Ta", "Ta", "Ta", "Ta", "Ta", "Ta", "Ta", "Ta", "Ta", "C", "C", "C", "C", "C", "C", "C", "C", "C", "C", "C", "C", "C", "Ta", "Ta", "Ta", "Ta", "Ta", "Ta", "Ta", "Ta", "Ta", "Ta", "Ta", "Ta", "Ta", "Ba", "Ba", "Ba", "Ba", "Ba", "Ba", "Ba", "Ba", "Ba", "Ba", "Ba", "Ba", "Ba", "Ba", "Ba", "Ba", "Ba", "Ba", "Ba", "Ba", "Ba", "Ba", "Ba", "Ba"], "positions_angstrom": [[-4.653, -9.854, 5.5], [-7.756, -9.854, 5.5], [-3.101, -7.166, 5.5], [-6.204, -7.166, 5.5], [-1.55, -9.854, 5.5], [-4.653, -4.479, 5.5], [-7.756, -4.479, 5.5], [-3.101, -1.792, 5.5], [-6.204, -1.792, 5.5], [-1.55, -4.479, 5.5], [-3.101, -12.541, 5.5], [-4.653, 0.895, 5.5], [-7.756, 0.895, 5.5], [-3.102, -10.749, 6.71], [-6.205, -10.749, 6.71], [-1.551, -8.062, 6.71], [-4.654, -8.062, 6.71], [-7.756, -8.062, 6.71], [-3.102, -5.375, 6.71], [-6.205, -5.375, 6.71], [-1.551, -2.688, 6.71], [-4.654, -2.688, 6.71], [-7.756, -2.688, 6.71], [-7.756, 2.687, 6.71], [-3.102, -0.0, 6.71], [-6.205, -0.0, 6.71], [-6.206, -8.957, 7.956], [-1.551, -11.644, 7.956], [-4.654, -6.27, 7.956], [-7.757, -6.27, 7.956], [-3.103, -8.957, 7.956], [-6.206, -3.583, 7.956], [-1.551, -6.27, 7.956], [-4.654, -0.896, 7.956], [-7.757, -0.896, 7.956], [-3.103, -3.583, 7.956], [-4.654, -11.644, 7.956], [-6.206, 1.791, 7.956], [-1.551, -0.896, 7.956], [-4.652, -9.855, 10.42], [-7.754, -9.859, 10.421], [-3.101, -7.175, 10.424], [-6.202, -7.169, 10.428], [-1.547, -9.852, 10.428], [-4.655, -4.484, 10.424], [-7.756, -4.49, 10.427], [-3.098, -1.798, 10.419], [-6.198, -1.795, 10.423], [-1.549, -4.48, 10.422], [-3.104, -12.548, 10.421], [-4.655, 0.89, 10.429], [-7.752, 0.888, 10.429], [-3.098, -10.744, 11.656], [-6.209, -10.754, 11.657], [-1.549, -8.075, 11.673], [-4.652, -8.064, 11.658], [-7.75, -8.06, 11.664], [-3.104, -5.37, 11.66], [-6.211, -5.38, 11.67], [-1.544, -2.69, 11.662], [-4.65, -2.689, 11.652], [-7.753, -2.687, 11.656], [0.001, -0.012, 11.663], [-3.106, -0.002, 11.661], [-6.202, -0.002, 11.673], [-6.199, -8.965, 12.888], [-1.546, -11.654, 12.862], [-4.652, -6.261, 12.887], [-7.749, -6.279, 12.929], [-3.107, -8.956, 12.915], [-6.207, -3.586, 12.88], [-1.556, -6.272, 12.86], [-4.647, -0.899, 12.903], [-7.743, -0.903, 12.899], [-3.1, -3.57, 12.896], [-4.648, -11.628, 12.878], [-6.205, 1.788, 12.91], [-1.563, -0.898, 12.889], [-5.335, -7.546, 15.977], [-9.013, -3.921, 16.014], [-5.718, -12.066, 16.017], [-9.39, -8.395, 15.996], [-6.483, -16.511, 16.023], [-9.963, -12.871, 16.043], [-7.12, -5.731, 19.672], [-2.961, -4.792, 19.71], [-7.68, -10.194, 19.697], [-3.516, -9.277, 19.679], [-8.147, -14.67, 19.747], [-4.049, -13.766, 19.736], [-5.308, -7.484, 23.24], [-8.928, -3.901, 23.24], [-5.826, -11.962, 23.24], [-9.446, -8.379, 23.24], [-6.343, -16.441, 23.24], [-9.963, -12.858, 23.24], [-7.118, -5.692, 26.782], [-2.981, -4.797, 26.782], [-7.636, -10.171, 26.782], [-3.498, -9.275, 26.782], [-8.153, -14.649, 26.782], [-4.016, -13.754, 26.782]]}, "work_of_adhesion_is_capped": "The calculated work to part is larger than the metal's own work of cohesion, so the work of adhesion is the latter. The work to part is the interface's, and a margin of under about 0.1 J/m² doesn't settle which would break first.", "run_times": ["search of a film's placings with PET-MAD (102 atoms): 110 s on 16 vCPUs (AMD EPYC).", "r²SCAN+rVV10 relaxation of a slab, 5 runs (24 to 102 atoms): 32 to 342 s each on 16 vCPUs (AMD EPYC, Intel Xeon)."]}